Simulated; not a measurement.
{"formula": "TlAuCl2", "space_group": "R-3m", "property": "Bader charges", "method": {"name": "r²SCAN+rVV10, with Bader's analysis of the density", "program": "our DFT code", "known_error": "In our tests on over 100 crystals, our DFT code's and VASP's mean charges of an element differed by 0.01 e in the median, and by about 0.3 e at most, in perchlorates, where our DFT code's match a calculation with all the electrons."}, "notes": ["A Bader charge is not an oxidation state: in a salt it's usually smaller, and in an alloy it also counts how the atoms share the space.", "Our own script averages the atoms' charges, and gives any maximum of the density on a bond between two like atoms of a non-metal or metalloid to those atoms.", "The values leave out spin–orbit coupling.", "The remaining notes are on the crystal's structure and ground state.", "In our tests on compounds of Rh, Ir, Pd, Pt or Au with oxygen or a halogen, the gap in r²SCAN+rVV10 was typically 30 to 50% narrower than HSE06's, which may itself be too wide.", "With spin–orbit coupling a gap in r²SCAN+rVV10 is usually too narrow, so it needn't be nearer the real one than the gap without."], "caution": "The crystal's structure or ground state is in some doubt; see the notes after the results.", "values": {"mean_charges_e": {"Tl": 0.73, "Au": 0.35, "Cl": -0.54}, "mean_basin_volumes_Å3": {"Tl": 30.1, "Au": 34.9, "Cl": 30.5}}, "structure": {"cell": {"a": 4.123, "c": 25.678}, "sites": [["Tl", "3a", 0, 0, 0], ["Au", "3b", 0, 0, 0.5], ["Cl", "6c", 0, 0, 0.4115]], "relaxed_in": "r²SCAN+rVV10", "starting_structure": "a calculated one from the Alexandria database"}, "ground_state": {"method": "r²SCAN+rVV10", "program": "our DFT code", "energy_above_hull_meV_per_atom": 168, "magnetic_order": "none"}, "notes_on_the_results": {"notes": ["The remaining notes are on the crystal's structure and ground state.", "The crystal's relaxation moved far from the starting structure."]}, "run_times": {"this_property": ["Our DFT code, r²SCAN+rVV10 single point with Bader charges (4 atoms, 392 k-points): 13 s on 4 vCPUs (Intel Xeon)."]}}